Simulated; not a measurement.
{"formula": "MgCuSi", "space_group": "Imm2", "property": "orbital make-up of the electronic states", "method": {"name": "r²SCAN, with Löwdin's projections of the states", "program": "our DFT code", "known_error": "In our tests on 61 crystals, our DFT code and VASP agreed within 0.05 eV on a centre and 1 point on a share nine times in ten, but another choice of orbitals often changes a share by 10 to 60% of itself, and typically moves a centre by 0.1 eV, or by 0.3 for an early metal's d and 0.7 for a metal's p."}, "notes": ["Our DFT code projects the states on free atoms' orbitals, made orthogonal by Löwdin's method, and our own script averages over energy, so counts and shares are approximate.", "A shell's centre is the mean energy of the middle 80% of its filled states, over all its element's atoms, and its marks are the means around their 10% and 90% points. Its count includes its share of the bonds, so a formally empty shell has one too.", "Energies are from the Fermi level, and states are counted down to −12 eV, or −17 for Si 3p. A shell may have gaps between its marks, so its centre is a mean and needn't be a level. Weight in a distant band can pull a mark far out, and the centre too.", "Densities of states are of both spins, and are converged to about 5%, except beside narrow peaks and in dips. Those at the Fermi level are averaged over about 0.1 eV, so beside a steep edge they take in its tail."], "caution": "Some of these results are doubtful; see the notes after them.", "structure": {"cell": {"a": 4.075, "b": 6.238, "c": 7.116}, "sites": [["Mg", "2a", 0, 0, 0], ["Mg", "2b", 0, 0.5, 0.0823], ["Cu", "4d", 0, 0.2203, 0.3807], ["Si", "4d", 0, 0.3011, 0.7095]], "relaxed_in": "r²SCAN", "starting_structure": "a calculated one from the Alexandria database"}, "values": {"filled_shells": {"Cu 3d": {"electrons_per_atom": 9.8, "centre_eV": -3.98, "lower_mark_eV": -4.9, "upper_mark_eV": -2.9}, "Si 3p": {"electrons_per_atom": 3.7, "centre_eV": -3.89, "lower_mark_eV": -7.2, "upper_mark_eV": -1.0}}, "states_at_the_fermi_level_per_eV_per_atom": 0.21, "mean_states_per_eV_per_atom_in_ranges_from_the_fermi_level": {"−1.5 to 0 eV": 0.25, "−0.3 to 0 eV": 0.21, "0 to 0.3 eV": 0.23, "0 to 1.5 eV": 0.29}, "shares_at_the_fermi_level_percent": {"Si 3p": 43, "Cu 3d": 9, "the rest": 48}, "states_at_the_fermi_level_per_eV_per_atom_of_its_element": {"Cu 3d": 0.058, "Si 3p": 0.27}}, "ground_state": {"method": "r²SCAN", "program": "our DFT code", "energy_above_hull_meV_per_atom": 61, "magnetic_order": "none"}, "notes_on_the_results": {"notes": ["Within 1.5 eV of the Fermi level the density of states, per eV and atom and averaged over about 0.1 eV, is highest (0.43) at +0.70 eV. Within 1.5 eV of the Fermi level it is lowest (0.20) at −0.05 eV.", "The rest of the states lies in shells that aren't named, such as most elements' outer s, or in no orbital, as between the atoms. At the Fermi level it is so large that the named shells are a poor description. Most metals' empty p shells aren't projected on, so their neighbours' counts and shares take in part of that weight.", "The remaining notes are on the crystal's structure and ground state.", "Another structure of this formula, one from Alexandria in space group P4/nmm, lies 22 meV per atom below the crystal."]}, "run_times": {"this_property": ["Our DFT code, r²SCAN single point with density of states (6 atoms, 10×10×10 k-mesh, 19×19×19 k-mesh for the density of states): 35 s on 16 vCPUs (Intel Xeon)."]}}